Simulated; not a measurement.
{"formula": "Ag2Se", "space_group": "Pnma", "property": "band gap", "method": {"name": "HSE06, without phonons or spin–orbit coupling, but for the values that name the coupling", "program": "dft", "known_error": "In our tests on 80 compounds of Cu or Ag, HSE06 missed the measured gap by 0.35 eV on average, and was usually too narrow."}, "notes": ["HSE06's band edges were sought on its k-mesh, at points where the ground state's bands lie at or near their edges, and where its own levels pointed to a narrower gap. So a place that symmetry doesn't fix is usually taken from those bands, and is only rough.", "The change that spin–orbit coupling makes to the gap is from HSE06 made self-consistent with it.", "Coordinates of k are in the reciprocal axes of the conventional cell.", "The remaining notes are on the crystal's structure and ground state.", "A crystal with this formula and space group has been made, but this one began from another, predicted structure, and needn't have the same arrangement of atoms."], "caution": "The crystal's structure or ground state is in some doubt; see the notes after the results.", "values": {"band_gap_eV": 0.28, "gap_type": "indirect", "valence_top_at": "near k = (0, 0.09, 0.19)", "conduction_bottom_at": "near k = (0, 0.01, 0.06)", "least_direct_gap_eV": 0.35, "least_direct_gap_at": "near k = (0, 0.04, 0.1)", "band_gap_with_spin_orbit_eV": 0.27, "least_direct_gap_with_spin_orbit_eV": 0.33}, "measured": ["Measured on Ag2Se (P212121): band gap 0.2 eV (polycrystal).", "Measured on Ag2Se (P212121): band gap 0.15 eV.", "Measured on Ag2Se (orthorhombic, P212121): band gap 0.15 eV."], "structure": {"cell": {"a": 7.161, "b": 4.887, "c": 6.993}, "sites": [["Ag", "4c", 0.0764, 0.25, 0.2988], ["Ag", "4c", 0.3901, 0.25, 0.5706], ["Se", "4c", 0.2823, 0.25, -0.0309]], "relaxed_in": "r²SCAN", "starting_structure": "a calculated one from the Materials Project"}, "ground_state": {"method": "r²SCAN", "program": "dft", "energy_above_hull_meV_per_atom": 9, "band_gap_eV": 0.08, "magnetic_order": "none"}, "notes_on_the_results": {"notes": ["At their nearest, the two edges' k-points lie 0.16 Å⁻¹ apart.", "The remaining notes are on the crystal's structure and ground state.", "The crystal's relaxation moved far from the starting structure.", "The crystal lies 9 meV per atom above another structure of this formula, a measured one (COD 2230972) in space group P2_12_12_1."]}, "run_times": {"this_property": ["HSE06 single point with band energies, 8 runs (12 atoms): from 47 s (45 k-points, bands at 6 k-points) to 1.9 min (64 k-points, bands at 15 k-points) on 16 vCPUs (Intel Xeon), summing to 10 min.", "HSE06 single point, 2 runs (12 atoms): 26 s (45 k-points) and 46 s (64 k-points) on 16 vCPUs (Intel Xeon).", "r²SCAN+SOC single point with band energies (12 atoms, 48 k-points, with a search for the band edges over many further k-points): 25 s on 16 vCPUs (Intel Xeon).", "HSE06+SOC single point with band energies, 3 runs (12 atoms, 45 k-points): from 3.2 min (bands at 3 k-points) to 4.3 min (bands at 18 k-points) on 32 vCPUs (Intel Xeon), summing to 11 min.", "Together these used 9.3 vCPU-hours."]}}